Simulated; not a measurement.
{"formula": "BaCa2MgSi2O8", "space_group": "P-3", "property": "surface energy and band edges", "of": {"face": "(1 0 -1 0)", "termination": "half a plane of BaMg, with O at 0.55 Å beneath it as cut"}, "method": {"name": "r²SCAN on a slab, with HSE06 for the band edges that are marked so", "program": "dft", "known_error": "In our tests on ten faces, ionisation energies were on average 0.4 eV off in HSE06 and 0.8 in r²SCAN, and up to 1.1 and 1.7 too low (MgO), and seven faces' affinities 0.3 and 0.4 eV off on average, and up to 0.9 and 1.2; the surface energy is untested."}, "notes": ["The band edges are the crystal's own, and leave out the face's states in the gap.", "The cut leaves half of one plane on each side, and a face that ends in a whole plane can have very different values.", "The cut breaks 16.3 Ba–O (2.79 to 3.13 Å), 8.1 Mg–O (2.07 Å) and 5.4 Ca–O (2.39 Å) bonds per nm², for the two new faces together.", "The slab is bare and stoichiometric. A learned potential (PET-OMat) chose its cut and starting positions, from which r²SCAN relaxed it, with its middle held. A reconstruction may have been missed.", "The remaining notes are on the crystal's structure and ground state.", "The gap in r²SCAN is typically 20 to 30% too narrow, by our tests."], "caution": "Some of these results are doubtful; see the notes after them.", "structure": {"cell": {"a": 5.425, "c": 6.8}, "sites": [["Ba", "1a", 0, 0, 0], ["Ca", "2d", "1/3", "2/3", 0.3407], ["Mg", "1b", 0, 0, 0.5], ["Si", "2d", "1/3", "2/3", 0.7727], ["O", "2d", "1/3", "2/3", 0.0085], ["O", "6g", 0.1163, 0.3544, 0.6752]], "relaxed_in": "r²SCAN", "starting_structure": "a measured one from the Crystallography Open Database", "slab": {"atoms": 140, "thickness_A": 23.5, "surface_cell": {"a": 6.8, "b": 10.85, "gamma": 90.0}}}, "values": {"surface_energy_J_per_m2": 1.25, "ionisation_energy_eV": 4.92, "electron_affinity_eV": -1.09, "ionisation_energy_hse06_eV": 5.66, "electron_affinity_hse06_eV": -1.28, "filled_surface_states_above_valence_top_eV": 0.3, "tensile_surface_stress_averaged_over_directions_N_per_m": 0.3, "outer_atoms_move_out_from_slab_middle_A": {"Ba": -0.24, "Mg": -0.5}}, "ground_state": {"method": "r²SCAN", "program": "dft", "energy_above_hull_meV_per_atom": 0, "magnetic_order": "none"}, "notes_on_the_results": {"notes": ["The slab's lowest empty level lies 1.8 eV below the crystal's conduction band. It isn't counted as a state of the face, since it is bound by under 0.7 eV, if at all, and so probably spreads into the vacuum.", "The gap is wider than any in our tests, so the band edges may be off by more than in those.", "The remaining notes are on the crystal's structure and ground state.", "Learned potentials relaxed some other structures of this formula and put them higher, and DFT didn't calculate them, so one may still be lower."]}, "run_times": {"this_property": ["The learned potential PET-OMat, first guess at the structure, which DFT may not use (14 atoms): 9 s on 4 vCPUs (AMD EPYC).", "The learned potential PET-OMat, screening and relaxations of candidate slabs, 3 runs (at most 128 atoms): from 2.7 min (1 face) to 7.5 min (12 faces) on 16 vCPUs, summing to 14 min.", "r²SCAN relaxation in a fixed cell, 6 runs (cell with vacuum): from 33 s (56 atoms, 6 k-points, 7 steps) to 96 s (140 atoms, 6 k-points, 7 steps) on 16 vCPUs (AMD EPYC), summing to 5.9 min.", "r²SCAN single point, 12 runs: from 8 s (28 atoms, 36 k-points) to 59 s (140 atoms, 6 k-points, cell with vacuum) on 16 vCPUs (AMD EPYC), summing to 5.4 min.", "r²SCAN single point with band energies, 3 runs (cell with vacuum): from 78 s (84 atoms, 12 k-points, bands at 22 k-points) to 2.4 min (140 atoms, 6 k-points, bands at 17 k-points) on 16 vCPUs (AMD EPYC), summing to 6.0 min.", "r²SCAN single point with band energies, 2 runs (14 atoms, bands at 1 k-point): 7 s (36 k-points) and 8 s (48 k-points) on 4 vCPUs (AMD EPYC).", "HSE06 single point with band energies (14 atoms, 36 k-points, bands at 1 k-point): 11 s on 16 vCPUs (AMD EPYC).", "HSE06 single point, 3 runs (cell with vacuum): from 85 s (56 atoms, 6 k-points) to 2.0 min (84 atoms, 4 k-points) on 16 vCPUs (AMD EPYC), summing to 4.9 min.", "Together these used 9.7 vCPU-hours.", "These runs were for 3 cuts of its faces together."]}}